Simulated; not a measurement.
{"formula": "Al4SnO7", "space_group": "Pmn2_1", "property": "point defect", "of": {"defect": "interstitial Al"}, "method": {"name": "DD-RSH-CAM supercell at one k-point, with the atoms held where r²SCAN left them after a search in PBEsol, and corrected for its size", "program": "VASP 6.6.1, with our DFT code for the band gap and the permittivities, and pydefect 0.10.1 for the correction"}, "notes": ["Charges from +3 to +1 were calculated, in a supercell of 96 atoms whose images lie 10.4 Å apart. There, at one mean-value k-point, away from Γ, VASP relaxed eight defect structures with PBEsol, and then, with r²SCAN, the best at each charge that the defect held. A relaxation stops, often at its first step in the second functional, once it is predicted to gain under 4 meV more in the first or 8 meV in the second, and that gain is counted. One that runs out of steps may have up to 50 meV left. The size correction (after Kumagai and Oba) uses a static permittivity of 5.7 to 8.5 by axis.", "Each charge's spin was chosen at a k-point that splits degenerate levels, and in PBEsol unless another came close there, so a higher one may be the true one. Only its likeliest places were calculated, so a lower one may have been missed. Only the nearest neighbours are listed, so longer bonds may be left out.", "In our tests on nine oxides of Zn, Cd or main-group metals, DD-RSH-CAM's gap was always wider than the measured one, by 0.7 eV on average. So this gap may be too wide, and levels may lie nearer one edge or both than is given.", "The remaining notes are on the crystal's structure and ground state.", "The gap in r²SCAN is typically 20 to 30% too narrow, by our tests."], "caution": "Some of these results are doubtful; see the notes after them.", "values": {"host_band_gap_eV": 6.22, "stable_charges": [3, 2, 1, 0], "further_charges_may_be_stable": true, "transition_levels": [{"charges": "+3/+2", "above_valence_band_eV": 2.22, "below_conduction_band_eV": 4.0}, {"charges": "+2/+1", "above_valence_band_eV": 3.3, "below_conduction_band_eV": 2.92}, {"charges": "+1/0", "above_valence_band_eV": null, "below_conduction_band_eV": null}]}, "structure": {"cell": {"a": 12.64, "b": 5.177, "c": 4.966}, "sites": [["Al", "4b", 0.1207, 0.1699, 0], ["Al", "4b", 0.2443, 0.6732, 0.0139], ["Sn", "2a", 0, 0.6663, 0.3401], ["O", "2a", 0, 0.3104, 0.1005], ["O", "4b", 0.1237, 0.8375, 0.0835], ["O", "4b", 0.1479, 0.1957, 0.6646], ["O", "4b", 0.2199, 0.3643, 0.1676]], "relaxed_in": "r²SCAN", "starting_structure": "a calculated one from the Alexandria database"}, "ground_state": {"method": "r²SCAN", "program": "our DFT code", "energy_above_hull_meV_per_atom": 110, "magnetic_order": "none"}, "notes_on_the_results": {"notes": ["VASP then ran DD-RSH-CAM on three of the defect's structures and on the perfect cell, with the atoms held. Those are the states that were stable in r²SCAN or might become so, and the hybrid hasn't tested any other charge. The valence-band top is the perfect cell's highest level, moved by r²SCAN's step from its k-point to the true top, and the gap of 6.2 eV is DD-RSH-CAM's by our DFT code. These values leave out spin–orbit coupling, which narrows the ground state's gap by 0.02 eV. DD-RSH-CAM's share of exact exchange falls from 100% at short range to 33% at long range, which is the inverse of the crystal's electronic permittivity, and is half way between at 0.4 Å.", "As the Fermi level rises through the gap, the defect's charge goes from +3 to +2, then +1, then 0. (+3/+2) lies 2.22 eV above the valence-band top and 4.00 eV below the conduction-band bottom. (+2/+1) lies 3.30 eV above the valence-band top and 2.92 eV below the conduction-band bottom. (+1/0) isn't settled: at a charge of 0, its electron might trap itself in so polar a crystal, and no distortion that would trap it was calculated. It isn't known whether the defect can turn negative.", "Counting from the valence-band top, the study from r²SCAN's energies, in HSE06's gap of 4.7 eV, has (+3/+2) at 1.47 eV; (+2/+1) at 2.42 eV; (+1/0) not settled. That puts (+3/+2) 3.20 eV and (+2/+1) 2.25 eV below HSE06's conduction-band bottom.", "At a charge of +3, it has 3 O at 1.77 Å, and one Sn atom has moved 1.3 Å away from it. At a charge of +2, with one unpaired electron and 53% of the atoms' spin on one Sn, it has 3 O at 1.79 Å, and one Sn atom has moved 1.1 Å away from it. At a charge of +1, it has 3 O at 1.81 to 1.86 Å, and one Sn atom has moved 1.3 Å away from it."], "on_the_method": {"known_error": "This sort of defect wasn't checked systematically, but donors' levels deeper than 0.1 eV were 0.4 eV from measured ones on average, and anion vacancies' 0.2 eV."}}, "run_times": {"this_property": ["Our DFT code, r²SCAN DFPT permittivity and Born charges with their ground state (24 atoms, 32 k-points, further k-points of its own for the field's response): 15 s on 16 vCPUs (AMD EPYC).", "Our DFT code, RPA@r²SCAN dielectric matrix at one q-point with its ground state (24 atoms, 4 k-points, 1,356 empty bands, 150 eV screening cutoff): 2.0 min on 16 vCPUs (AMD EPYC).", "Our DFT code, DD-RSH-CAM single point (24 atoms, 18 k-points): 99 s on 16 vCPUs (AMD EPYC).", "Our DFT code, DD-RSH-CAM's screened stand-in single point with band energies (24 atoms, 18 k-points, bands at 1 k-point): 72 s on 16 vCPUs (AMD EPYC).", "Our DFT code, r²SCAN single point (24 atoms, 32 k-points): 14 s on 4 vCPUs (AMD EPYC).", "Our DFT code, HSE06 single point with band energies (24 atoms, 18 k-points, bands at 1 k-point): 74 s on 16 vCPUs (AMD EPYC).", "Our DFT code, r²SCAN single point with band energies (24 atoms, 64 k-points, bands at 4 k-points): 19 s on 4 vCPUs (AMD EPYC).", "Our DFT code, r²SCAN DFPT Γ-point phonons, permittivity and Born charges with their ground state (24 atoms, 32 k-points, further k-points of its own for the field's response): 62 s on 16 vCPUs (AMD EPYC).", "pydefect, finite-size charge corrections, 14 runs: 2 to 3 s each on 4 vCPUs (AMD EPYC), summing to 32 s.", "Its runs, timed or not, include those on the perfect crystal, and the semilocal search for the defect's structures."]}}